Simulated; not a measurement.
{"formula": "NaPuO2", "space_group": "C2/c", "property": "magnetic ground state among collinear orders", "method": {"name": "r²SCAN", "program": "dft", "known_error": "On compounds of Ce, Yb and the actinides in our tests, it told rightly whether a magnet has a net moment or is an antiferromagnet in 29 of 41, and gave moments to 30 of 43 that have no magnetic order."}, "notes": ["The moments are spins alone, and a site's is that within a sphere whose radius is about 0.4 of its atom's shortest bond.", "A label such as Pu1 counts that element's sites, in the structure's order.", "The values with spin–orbit coupling rest on a further run, with no atom moved and the spins started along c. All the others leave it out. A small change in an actinide's spin doesn't show that the coupling matters little.", "A partly filled 5f shell has several states in r²SCAN, and a calculation can end in one that is up to 0.1 eV per atom above the lowest, with another gap and another ranking of the magnetic orders.", "The moments on plutonium are the spins alone, without the orbital moment, which opposes the spin and is usually as large or larger. The real moments on plutonium, and their order, may be quite different, or they may vanish. With five 5f electrons plutonium's real moment is about 1 μB at most, and with six it is zero, so a larger spin here doesn't mean a larger real moment.", "r²SCAN puts the filled 5f levels of plutonium too high and the empty ones too low, so the real gap may be much wider than r²SCAN's, as it was by 1.5 to 2 eV in our tests of three dioxides.", "The ground state's two gaps alone don't show whether spin–orbit coupling has inverted the bands.", "With spin–orbit coupling a gap in r²SCAN is usually too narrow, unless the bands are inverted, so it needn't be nearer the real one than the gap without."], "caution": "Some of these results are doubtful; see the notes after them.", "values": {"magnetic_order": "ferromagnetic", "kind_of_order_is_decided_in_this_method": false, "net_moment_μB_per_formula_unit": 5.0, "magnetisation_T": 0.98, "site_moments_μB": {"Pu1": 4.38, "Pu2": 4.37, "O1": -0.05, "O2": -0.04}, "with_spin_orbit": {"sizes_of_spin_moments_μB": {"Pu": 4.21}, "net_spin_moment_μB_per_formula_unit": 4.85}, "without_it_on_the_same_k_points": {"sizes_of_spin_moments_μB": {"Pu": 4.38}, "net_spin_moment_μB_per_formula_unit": 5.0}, "list_of_orders_from_another_structure_or_filling": [{"order": "spins opposed in half of the Pu1–Pu1 pairs at 3.46 Å, none of the Pu1–Pu2 pairs at 3.53 Å and half at 4.71 Å", "energy_meV_per_magnetic_atom": -16.3}, {"order": "spins opposed in none of the Pu1–Pu1 pairs at 3.46 Å, 1/3 of the Pu1–Pu2 pairs at 3.53 Å and half at 4.71 Å", "energy_meV_per_magnetic_atom": -11.9}, {"order": "spins opposed in none of the Pu1–Pu1 pairs at 3.46 Å, 1/3 of the Pu1–Pu2 pairs at 3.53 Å and none at 4.71 Å", "energy_meV_per_magnetic_atom": -11.0}, {"order": "spins opposed in all of the Pu1–Pu1 pairs at 3.46 Å, none of the Pu1–Pu2 pairs at 3.53 Å and all at 4.71 Å", "energy_meV_per_magnetic_atom": -9.1}, {"order": "parallel spins", "energy_meV_per_magnetic_atom": 0}]}, "structure": {"cell": {"a": 6.794, "b": 13.643, "c": 6.154, "beta": 123.14}, "sites": [["Na", "4e", 0, 0.0688, 0.25], ["Na", "4e", 0, 0.306, 0.25], ["Pu", "4e", 0, 0.5571, 0.25], ["Pu", "4e", 0, 0.817, 0.25], ["O", "8f", 0.2304, 0.4372, 0.2102], ["O", "8f", 0.2484, 0.1877, 0.2108]], "relaxed_in": "r²SCAN", "starting_structure": "a calculated one from the Open Quantum Materials Database"}, "ground_state": {"method": "r²SCAN", "program": "dft", "energy_above_hull_meV_per_atom": 0}, "notes_on_the_results": {"notes": ["By their coarse meshes of k-points, the list's energies can be several meV off.", "The runs in the list of orders had another structure, spin state or filling of the orbitals than the ground state, so their energies don't measure the coupling of its spins.", "The magnetic order is undecided, since an order that lay near or below parallel spins in rougher runs has no final run on this structure. The values are for the lowest that has one. The pairs that O bridges at over 140° are Pu–O–Pu at 4.72 Å (170°).", "This is the lowest state found from 22 collinear starts. The list's distances and energies, per Pu, are from rougher runs with fewer k-points, on the structure to which parallel spins first relaxed. With the two compared states relaxed and with the full k-points, the best other state lies 4.1 meV per Pu higher. The list leaves out further states, from −10.2 up.", "Parallel spins gain 26 meV per Pu by a distortion that changes the crystal's symmetry, to which an opposed order led. Much of that gain may come from another filling of the f orbitals, and not from the atoms' moves.", "A distortion to a lower symmetry shifts atoms by up to 0.03 Å, which is averaged out in the structure that is given. Before that averaging, Pu1 has 6 O at 2.36 to 2.41 Å; Pu2 has 6 O at 2.35 to 2.40 Å.", "Another order, which lay 11.9 meV per Pu below parallel spins in the rougher runs, has no final run on this state's structure. So their lead may be smaller."]}}